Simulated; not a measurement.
{"formula": "SrAu9Zn3", "space_group": "C2/m", "property": "Mössbauer parameters", "of": {"nucleus": "197Au"}, "method": {"name": "r²SCAN", "program": "dft", "known_error": "Those of linear gold(I) were 11 to 38% too small, and those of square-planar gold(III) up to 1.9 mm/s off, most of all where the measured one is near zero."}, "notes": ["Spin–orbit coupling is left out, which can move the gradients at and beside Au. In our tests it moved some heavy elements' by next to nothing, and Bi's in Bi₂Se₃ by over half.", "Where the asymmetry is near 1, the signs and Vzz's axis say little."], "values": {"sites": {"Au1": {"isomer_shift_mm_per_s": null, "quadrupole_splitting_mm_per_s": 1.87, "Vzz_1e21_V_per_m2": 17.6, "asymmetry": 0.05, "Vzz_axis": "at 56° to its shortest bond (to Zn)"}, "Au2": {"isomer_shift_mm_per_s": null, "quadrupole_splitting_mm_per_s": -1.19, "Vzz_1e21_V_per_m2": -11.2, "asymmetry": 0.09, "Vzz_axis": "at 36° to its shortest bond (to Zn)"}, "Au3": {"isomer_shift_mm_per_s": null, "quadrupole_splitting_mm_per_s": 1.3, "Vzz_1e21_V_per_m2": 10.9, "asymmetry": 0.89, "Vzz_axis": "towards a neighbouring Au"}}}, "structure": {"cell": {"a": 5.379, "b": 13.373, "c": 6.93, "beta": 108.67}, "sites": [["Sr", "2a", 0, 0, 0], ["Au", "2c", 0, 0, 0.5], ["Au", "8j", 0.0801, 0.3896, 0.2173], ["Au", "8j", 0.1359, 0.1787, 0.3335], ["Zn", "2d", 0, 0.5, 0.5], ["Zn", "4e", 0.25, 0.25, 0]], "relaxed_in": "r²SCAN", "starting_structure": "a calculated one from the Alexandria database"}, "ground_state": {"method": "r²SCAN", "program": "dft", "energy_above_hull_meV_per_atom": 0, "magnetic_order": "none"}, "notes_on_the_results": {"notes": ["The parameters are for atoms at rest. Velocities are for the γ ray of 77.3 keV. The splitting has the sign of eQVzz, for the ground level's tabulated quadrupole moment Q of +547 mb (Stone, IAEA, INDC(NDS)-0833, 2021). A site's number counts its element's sites in the structure's order.", "At Au1 the isomer shift comes out as +0.96 mm/s.", "At Au2 the isomer shift comes out as +1.57 mm/s.", "At Au3 the isomer shift comes out as +1.28 mm/s.", "By Löwdin's projections in the DFT code, Au1's d orbitals hold 9.75 electrons, and dxy + dx²−y² − (dxz + dyz)/2 − dz² is −0.01, with z along the axis of Vzz; Au2's d orbitals hold 9.76 electrons, and dxy + dx²−y² − (dxz + dyz)/2 − dz² is +0.02, with z along the axis of Vzz; Au3's d orbitals hold 9.79 electrons, and dxy + dx²−y² − (dxz + dyz)/2 − dz² is 0.00, with z along the axis of Vzz. These counts move charge from anions to cations, so they compare only between sites with like neighbours, and to about 0.03 electron. A positive imbalance makes Vzz more positive, but uneven p orbitals, which aren't counted, often outweigh it.", "The isomer shift is against a source in Pt, from the density at the nucleus by a straight line that is fitted to the measured shifts of 12 sites. It misses those by nearly a fifth of their range, so the shift isn't given as a value."]}, "run_times": {"this_property": ["r²SCAN single point with electric field gradients (13 atoms, 864 k-points): 71 s on 16 vCPUs (Intel Xeon).", "r²SCAN single point with electric field gradients on a coarser k-mesh as a check (13 atoms, 420 k-points): 57 s on 4 vCPUs (Intel Xeon).", "r²SCAN single point (13 atoms, 420 k-points): 30 s on 16 vCPUs (AMD EPYC).", "Together these used 31 vCPU-minutes."]}}